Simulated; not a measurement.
{"material": "amorphous In₃₈Ga₃₃Zn₂₉ oxide", "nominal_atomic_percent": {"Ga": 14.01, "In": 16.14, "O": 57.54, "Zn": 12.31}, "how_its_cells_were_made": "The learned potential PET-MAD-S 1.6 cooled 6 melts of about 99 atoms (starting temperature 3100 to 3400 K) at 68 to 75 K/ps, with its pressure corrected to DFT's, to 45% of their starting temperature, and then to 300 K in a few ps. VASP, in r²SCAN+rVV10 without spin, then relaxed each glass's atoms and volume at 0 K. Springs kept the hot anions from pairing. So fast a quench leaves more disorder than a real glass has, and the composition may really crystallise or unmix.", "cells": 6, "density": {"method": "The volume that VASP's r²SCAN+rVV10 gave after the learned potential's quench.", "known_error": "It was 4% from the measured density (root mean square) in 45 oxide glasses and dense films.", "g_per_cm3": 6.04}, "thermal_conductivity": {"method": "Calculated by the harmonic theory of Allen and Feldman, in r²SCAN+rVV10 without spin, by our plane-wave PAW DFT code. That relaxed each cell's atoms again at its volume, to 0.003 eV/Å, and found its force constants by perturbation theory, at 500 eV and Γ. They were interpolated to 4×4×4 wavevectors, with the long-ranged forces of the Born charges. A mode's diffusivity sums its couplings to the others by the heat flux, and we gave that sum's delta function a Gaussian's standard deviation of 0.97 to 1 meV, which is four spacings of the lower half of the modes. The modes have Bose–Einstein statistics, and the structure is frozen at every temperature. Anharmonicity, the long free paths of sound waves, any electrons' heat and a film's interfaces are left out.", "known_error": "It usually reads low, and it failed its check on films. For about 55 bulk oxide glasses at room temperature, it gave a median 0.8 of the measured value, and 0.65 to 1.1 for eight in ten. About a quarter of those were measured as diffusivities, which we multiplied by our own heat capacities. For 19 oxide and nitride films the median was 0.8 too, but that range was 0.5 to 1.6, and it predicted the changes between one laboratory's films no better than assuming none. In–Zn and In–Ga–Zn oxides read 0.45 to 0.75, and no oxide of Hf or Zr could be checked. Other temperatures are nearly unchecked, and the cold values can be much lower still, as Si₃N₄'s was at 100 K.", "numerical_tests": "In tests on three to fourteen oxide cells each, other k-points, a higher cutoff or HSE06 moved the value at 300 K by under 2%. Twice the atoms moved Al₂O₃'s by 2%, and SiO₂'s by −1 ± 8%. VASP's force constants, with our own sum, agreed within 3% in two cells.", "cautions": ["Some of these results are doubtful; see the notes after them."], "at_300_k_w_per_m_k": 0.801, "its_standard_error_over_the_cells": 0.02, "by_cell_at_300_k_w_per_m_k": {"1": 0.792, "2": 0.829, "3": 0.854, "4": 0.816, "5": 0.809, "6": 0.705}, "thermal_diffusivity_at_300_k_mm2_per_s": 0.309, "by_temperature_w_per_m_k": {"100 K": 0.461, "150 K": 0.601, "200 K": 0.694, "250 K": 0.757, "300 K": 0.801, "400 K": 0.853, "500 K": 0.882, "600 K": 0.899}, "notes_on_the_results": {"cautions": ["In cell 3, the Bragg reflections are near or over our limit for a glass, so there may be some crystalline order."]}}, "minimum_thermal_conductivity": {"method": "Cahill and Pohl's formula, for comparison, with the speeds of sound from Voigt's averages of VASP's r²SCAN+rVV10 elastic constants. For those a learned potential proposed how the ions follow a strain.", "known_error": "For about 75 oxides and nitrides, the value at 300 K was a median 1.0 times the measured one, and 0.7 to 1.6 for eight in ten. Such cells' Young's moduli average about a fifth under the measured ones, so the speeds are probably a tenth low.", "longitudinal_and_transverse_speeds_km_per_s": [5.15, 2.58], "at_300_k_w_per_m_k": 0.95, "at_high_temperature_w_per_m_k": 1.1}, "thermodynamics": {"method": "Our harmonic sums over the same r²SCAN+rVV10 modes of our DFT code, at constant volume.", "known_error": "They weren't checked against measurements. They leave out anharmonicity, expansion, the glass transition and the configurational entropy.", "heat_capacity_j_per_g_k": {"100 K": 0.194, "150 K": 0.28, "200 K": 0.345, "250 K": 0.393, "300 K": 0.428, "400 K": 0.472, "500 K": 0.496, "600 K": 0.51}, "vibrational_entropy_at_300_k_j_per_k_and_mole_of_atoms": 21.8, "zero_point_energy_mev_per_atom": 62.9}, "vibrations": {"method": "Our sums over the same harmonic r²SCAN+rVV10 modes and Allen–Feldman diffusivities of our DFT code, with the cells pooled. A participation ratio is 1 where all atoms share a mode's energy equally.", "known_error": "They weren't checked against measurements. In four cells of various glasses, VASP's wavenumbers agreed within about 5 cm⁻¹ (root mean square). So small a cell describes the lowest band poorly, and overstates a localised mode's participation ratio.", "columns": ["per cent of the modes", "their mean diffusivity in mm²/s", "per cent of the conductivity at 300 K", "their mean participation ratio at Γ", "per cent of the infrared intensity at Γ, by the Born charges of every cell"], "by_wavenumber_per_cm": {"0 to 50": [1.8, 0.831, 6.1, 0.22, 0.3], "50 to 100": [9.2, 0.459, 17.3, 0.29, 1.4], "100 to 150": [12.3, 0.41, 20.2, 0.33, 2.5], "150 to 200": [10.2, 0.376, 14.9, 0.39, 3.7], "200 to 250": [8.7, 0.306, 10.0, 0.39, 5.8], "250 to 300": [7.8, 0.217, 6.1, 0.36, 7.2], "300 to 350": [6.6, 0.189, 4.2, 0.31, 8.3], "350 to 400": [5.7, 0.215, 3.9, 0.25, 12.7], "400 to 450": [5.8, 0.233, 4.0, 0.24, 15.3], "450 to 500": [6.1, 0.234, 3.9, 0.24, 14.4], "500 to 550": [6.2, 0.218, 3.4, 0.23, 8.9], "550 to 600": [5.6, 0.202, 2.6, 0.21, 7.5], "600 to 650": [5.2, 0.163, 1.7, 0.18, 4.4], "650 to 700": [4.8, 0.128, 1.1, 0.12, 4.2], "700 to 750": [2.7, 0.076, 0.3, 0.07, 2.0], "750 to 800": [1.2, 0.041, 0.1, 0.04, 1.3], "800 to 850": [0.2, 0.007, 0.0, 0.02, 0.2], "850 to 900": [0.1, 0.003, 0.0, 0.02, 0.1]}}, "dielectric_response": {"method": "Perturbation theory in r²SCAN+rVV10 by our DFT code, on a shifted 2×2×2 mesh, with the ions' part from the harmonic modes at Γ. One soft mode can dominate that part in a cell, so these are medians over every cell.", "known_error": "These weren't themselves checked against measurements. In 356 oxide cells both constants were a median 2% above those of a method in VASP, whose static constant erred by about 25% against measured oxides. That one was 1.6 to 1.8 times too high for five of nine films with much La or Zr, and only 0.4 to 0.6 of the four highest measured constants, those of Nb₂O₅, SrTa₂O₆, LaLuO₃ and a bismuth borate.", "electronic_dielectric_constant": 4.15, "static_dielectric_constant": 14.9, "mean_born_charges_e": {"Ga": 2.94, "In": 3.23, "O": -2.08, "Zn": 2.16}}, "run_times": ["r²SCAN+rVV10 relaxation, perturbation theory with a field and Allen–Feldman sums in our DFT code, 6 runs (99 to 101 atoms): 571 to 710 s each on 16 vCPUs (AMD EPYC)."]}